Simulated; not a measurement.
{"formula": "CaCuO(AsO4)", "space_group": "P2_12_12_1", "property": "relaxed structure and formation energy", "method": {"name": "r²SCAN", "program": "dft", "known_error": "On oxides and halides in our tests, it missed measured formation enthalpies by 0.07 eV per atom and volumes by 1% on average. Its competing phases and elements may have used any of our builds. Put on one zero, their energies agreed within 0.13 meV per atom in nine of ten, but about one magnetic run in fifty ended in another state."}, "notes": ["A learned potential took the relaxation's first steps, and DFT finished it. No distortion of lower symmetry was looked for, except any that an order of spins or orbitals brings, so the crystal may be unstable against one.", "The hull is built from a list of measured and predicted phases of these elements, in the same method. Most of those were relaxed by a learned potential and then loosely by DFT, which in a few left the potential's cell as it was.", "In our tests the cohesive energies of 22 transition metals missed by 0.4 eV per atom on average, and a compound carries its elements' errors in proportion.", "A label such as O1 counts that element's sites, in the structure's order.", "The formation energy is relative to fcc Ca, fcc Cu, black As (not its usual form) and O₂ molecules.", "Our list of phases has no other structure of this formula, so none was compared.", "In our tests on oxides and fluorides of Cu or Ag that is beyond divalent, the gap in r²SCAN was typically 45 to 65% narrower than HSE06's, which may itself be too wide."], "values": {"formation_energy_eV_per_atom": -1.69, "energy_above_hull_meV_per_atom": 71, "cohesive_energy_eV_per_atom": 4.57, "band_gap_eV": 0.78, "gap_is_direct": false, "least_direct_gap_eV": 0.84, "density_g_per_cm3": 4.28, "volume_Å3_per_atom": 12.53, "magnetic_order": "none", "dimensions_of_bonding": 3, "is_polar": false, "nearest_neighbours_Å": {"As–O": 1.67, "Cu–O": 1.81, "Ca–O": 2.38}, "neighbours": {"Ca": "7 O at 2.38 to 2.62 Å", "Cu": "6 O (4 at 1.81 to 1.88 and 2 at 2.45 to 2.58 Å)", "As": "4 O (3 at 1.67 and 1 at 1.77 Å) [AsO₄ tetrahedron, angles 102 to 118°]", "O1": "2 Cu at 1.81 Å (101° apart) and 1 Ca at 2.38 Å", "O2": "1 As at 1.77 Å and 2 Cu at 1.87 and 1.88 Å", "O3": "1 As at 1.67 Å and 2 Ca at 2.38 and 2.49 Å", "O4 and O5": "1 As at 1.67 Å, 2 Ca at 2.40 to 2.62 Å and 1 Cu at 2.45 to 2.58 Å"}, "shortest_distances_of_other_pairs_Å": {"Cu–Cu": 2.8, "Ca–Cu": 3.39}, "lowest_mixture_of_other_formulas": [{"formula": "Ca2As2O7", "space_group": "P-1", "share_of_atoms": 0.688, "formation_energy_eV_per_atom": -2.277, "structure_is_by_analogy": true}, {"formula": "Cu3O4", "space_group": "P2_1/c", "share_of_atoms": 0.292, "formation_energy_eV_per_atom": -0.668, "structure_is_by_analogy": true}, {"formula": "O2", "space_group": "C2/m", "share_of_atoms": 0.021, "formation_energy_eV_per_atom": -0.028, "structure_is_from": "the Materials Project"}], "energy_above_that_mixture_meV_per_atom": 71}, "structure": {"cell": {"a": 5.605, "b": 7.595, "c": 9.42}, "sites": [["Ca", "4a", 0.0187, 0.2069, 0.1702], ["Cu", "4a", 0.2481, 0.7498, 1], ["As", "4a", 0.0182, 0.5564, 0.695], ["O", "4a", 0.0019, 0.1394, 0.4171], ["O", "4a", 0.0022, 0.3538, 0.6027], ["O", "4a", 0.0803, 0.7128, 0.5753], ["O", "4a", 0.2456, 0.4606, 0.3022], ["O", "4a", 0.2476, 0.9308, 0.2314]], "relaxed_in": "r²SCAN", "before_relaxation": {"source": "a calculated one from the Alexandria database", "space_group": "P2_12_12_1", "cell": {"a": 5.697, "b": 7.754, "c": 9.618}, "sites": [["Ca", "4a", 0.0177, 0.2068, 0.1722], ["Cu", "4a", 0.2449, 0.7496, 0.9994], ["As", "4a", 0.0211, 0.5551, 0.6902], ["O", "4a", 0.0045, 0.1431, 0.4156], ["O", "4a", 0.006, 0.348, 0.604], ["O", "4a", 0.0891, 0.7088, 0.57], ["O", "4a", 0.2442, 0.4619, 0.2991], ["O", "4a", 0.2471, 0.9321, 0.2395]]}}, "notes_on_the_results": {"notes": ["Through its 7 O, Ca shares edges with 2 Ca, 2 Cu and 1 As, and corners with 2 Ca, 2 Cu and 4 As. Through its 6 O, Cu shares edges with 2 Ca and 2 Cu, and corners with 2 Ca and 4 As. Through its 4 O, As shares an edge with 1 Ca, and corners with 4 Ca and 4 Cu.", "The relaxed crystal is itself among the listed phases, one from the Materials Project, and the Materials Project or the COD lists a sample in its space group. But such lists sometimes leave out a sample's hydrogen, and with so much oxygen that one may really be a hydrate or a hydroxide, so this crystal needn't have been made.", "No lower state came from starting with parallel or opposed spins.", "The band gap is indirect, from the zone-boundary point k = (0, 0.5, 0) to the zone-boundary point k = (0.5, 0, 0.5). The least direct gap lies at Γ. Here k is in the reciprocal axes of the conventional cell."]}, "run_times": {"relaxation_and_ground_state": ["The learned potential PET-MAD, first guess at the structure, which DFT may not use (32 atoms): 14 s on 4 vCPUs (Intel Xeon).", "r²SCAN single point, 2 runs (32 atoms): 25 s (36 k-points, light settings) and 38 s (24 k-points, spin-polarised) on 4 vCPUs (AMD EPYC).", "r²SCAN single point, 3 runs (32 atoms): from 19 s (36 k-points, spin-polarised, light settings) to 25 s (128 k-points) on 16 vCPUs (AMD EPYC), summing to 64 s.", "r²SCAN relaxation (32 atoms, 54 k-points, 7 steps): 27 s on 16 vCPUs (AMD EPYC).", "r²SCAN single point with band energies, 2 runs (32 atoms, 60 k-points): 28 s (bands at 29 k-points) and 50 s (bands at 89 k-points) on 16 vCPUs (AMD EPYC).", "Together these used 50 vCPU-minutes."]}}